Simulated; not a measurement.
{"fragment": "P2", "formula": "P2", "face": "Al₃Ti(110)", "about": "Part of a survey of atoms and small clusters of C, B, Si and P, some with N or O, which a precursor or co-reactant might leave in the thermal atomic layer deposition of Al3Ti on itself. The slab was cut from the crystal at rev-vdW-DF2's lattice (a = 3.833, c = 8.610 Å), and is 8.1 Å thick, with its lowest 57% of atoms held and Al outermost. In rev-vdW-DF2 it had the lowest surface energy of 23 endings of 9 low-index faces that aren't polar, each in its smallest cell, at chemical potentials midway between those of the film's equilibria with its two neighbouring solids. In rev-vdW-DF2's tests of this slab with Cl, CO and an adatom, a finer k-mesh than the energies' moved an energy of adsorption by up to 0.03 eV (1.9%), a wider cell (where the site was the same) by 0.007 eV (0.5%), and more held layers by 0.07 eV (4.5%), where the percentages are of those energies' mean size.", "method": "Plane-wave PAW DFT. rev-vdW-DF2 made the structures and vibrations, from starts that learned potentials proposed, and r²SCAN+rVV10, optB88-vdW and RPBE are single points on those structures. optB88-vdW is close kin to rev-vdW-DF2, so their agreement shows little, and RPBE has no dispersion, so it binds large fragments too weakly. A star marks what is adsorbed. Each fragment is alone in its cell on a clean face, where a film that grows is crowded and rough. Energies are electronic, with no zero-point energy unless they say so. The slab is Al66Ti18, with its lowest 48 atoms held, in a cell of 1.40 nm² by 22.5 Å, with a dipole correction. Its k-mesh is 2×2 shifted for structures and 3×3 shifted for energies, which are extrapolated from a Gaussian smearing of 0.2 eV. Each energy had a search for lower electronic states. rev-vdW-DF2's also tested for a magnet, and the other methods have spin only where it found one. Free molecules and solids were relaxed in rev-vdW-DF2 too, in cells and meshes of their own, and each method has one cutoff for them and the slab. Atoms count as bonded within 1.22 times the sum of their covalent radii plus 0.1 Å, and hollows of different stacking aren't told apart. Wavenumbers are with the slab held still, so by the reduced mass the stretch of a bond to one of its atoms is too low, by up to about half where that atom is much the lighter.", "search": "The learned potential PET-MAD relaxed 40 starts, which were made by docking it at random sites. It then tried 16 changes to the lowest. Another learned potential relaxed 48 more starts. DFT relaxed 2 of the proposed structures.", "known_errors": ["Against 9 binding energies of H, O and small molecules on Ru, Rh and Ir, derived from measurements, the mean absolute error was 0.33 eV (29% of the mean size) in rev-vdW-DF2, 0.49 (43%) in r²SCAN+rVV10, 0.33 (29%) in optB88-vdW and 0.29 (25%) in RPBE. In rev-vdW-DF2, all of them were too strong. RPBE's error is mostly that of NH₃ and two alkanes, which it binds too weakly or not at all. In rev-vdW-DF2, 7 differences between them of over 0.2 eV (0.61 on average) were 25% off, and 100% had the right sign. So rev-vdW-DF2 missed our pass mark (0.2 eV and 25%, with differences under 50% off and 85% right in sign). Trends between faces are barely tested. No measured case had a halogen, a precursor or a large ligand, or was on Mo or a compound.", "No measured case had B, Si, P, a bare cluster or a C–C scission, and the error in an energy of formation grows with each atom.", "A random 75 early fragments were searched again, about three times as hard and from another seed. In rev-vdW-DF2 that found a state over 0.1 eV lower (3% of a mean formation energy) in 6 of them, by at most 0.8 eV. The larger ones among them had had about 50 to 65 starts on PET-MAD, where later ones have 112."], "formation_energy_eV": {"reaction": "2 PH3(g) → P2* + 3 H2(g)", "rev-vdW-DF2": -2.17, "r²SCAN+rVV10": -2.06, "optB88-vdW": -2.07, "RPBE": -1.44, "range": "0.73 eV, 38% of their mean size (0.11 eV without RPBE)", "signs": "agree"}, "formation_energy_per_atom_eV": {"rev-vdW-DF2": -1.08, "r²SCAN+rVV10": -1.03, "optB88-vdW": -1.03, "RPBE": -0.72}, "in_rev-vdW-DF2": {"bonded": "P to 3 Al and 1 Ti (×2)", "bonds_to_the_slab_Å": {"P1–Al(s)": [2.47, 2.47, 2.78], "P1–Ti(s)": [2.62], "P2–Al(s)": [2.47, 2.47, 2.79], "P2–Ti(s)": [2.62]}, "own_bonds_Å": {"P1–P2": 2.22}, "bader_charge_e": -2.44, "bader_charges_e": {"P1": -1.22, "P2": -1.22}, "work_function_eV": {"clean": 4.3, "with_it": 4.41}, "d_band_centre_of_the_bonded_atoms_when_clean_eV": 1.23, "largest_move_of_a_slab_atom_Å": 0.16, "wavenumbers_cm-1": "100 207 223 229 261 391", "poses_and_their_eV_above_it_on_the_structures_mesh": [["P to 2 Al and 1 Ti (×2)", -0.02], ["P to 3 Al and 1 Ti (×2)", 0.0]], "structure_Å": "P1 0.00 0.00 1.02; P2 -2.22 0.00 1.02; Ti(s) -1.11 0.00 -1.35; Al(s) 1.63 0.00 -1.24; Al(s) 0.28 2.28 0.10; Al(s) 0.28 -2.27 0.10; Al(s) -3.86 0.00 -1.24; Al(s) -2.50 -2.27 0.09; Al(s) -2.50 2.28 0.09"}, "run_times": ["a search for a fragment's poses with the learned potential PET-MAD (86 atoms): 109 s on 16 vCPUs (AMD EPYC).", "relaxations with a learned potential, and not DFT (86 atoms): 7 s on one shared H100.", "rev-vdW-DF2 relaxation of a slab, 3 runs (84 to 86 atoms): 22 to 75 s each on 16 vCPUs (AMD EPYC, Intel Xeon).", "rev-vdW-DF2 single point on a slab, with a search for lower electronic states, 4 runs (84 to 86 atoms): 23 to 285 s each on 16 vCPUs (AMD EPYC, Intel Xeon).", "r²SCAN+rVV10 single point on a slab, with a search for lower electronic states, 2 runs (84 to 86 atoms): 90 to 110 s each on 16 vCPUs (AMD EPYC).", "optB88-vdW single point on a slab, with a search for lower electronic states, 2 runs (84 to 86 atoms): 29 to 43 s each on 16 vCPUs (AMD EPYC).", "RPBE single point on a slab, with a search for lower electronic states, 2 runs (84 to 86 atoms): 31 to 33 s each on 16 vCPUs (AMD EPYC).", "rev-vdW-DF2 force constants of an adsorbate by finite differences in the DFT code (86 atoms): 150 s on 16 vCPUs (AMD EPYC)."]}